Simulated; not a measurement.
{"title": "The residual resistivity of TaC (rock salt) with H on sites of C, 5.8 for each 100 of all its sites, which is 12% of its C sites", "composition, at.%": {"Ta": 50.0, "C": 44.2, "H": 5.8}, "the perfect crystal": "TaC (rock salt), Fm-3m (225)", "series": ["The residual resistivity of TaC (rock salt) with H on sites of C", "The residual resistivity of TaC (rock salt) with defects, about 6 for each 100 of all the crystal's sites", "The residual resistivity of carbides with H on sites of C, about 6 for each 100 of all the crystal's sites"], "method": "The Kubo–Greenwood formula, summed by our own script on the levels and velocities of plane-wave PAW DFT in VASP 6.6.1, in r²SCAN, PBEsol and LDA, all on structures that PBEsol relaxed at 520 eV on 2×2×2 k-points. Each method has one self-consistent run on each cell, on 8 other inequivalent k-points, at 400 eV, with a Gaussian smearing of 0.1 eV and the PBE PAW datasets H, C and Ta. The runs have no spin, and no moments were tried. A periodic cell conducts perfectly by itself, so each one's conductivity, as a mean over directions, was summed with an added scattering rate η of 0.1 to 0.5 eV (a Lorentzian's half width), and fitted to 1/(ρ + aη) + cη. The result is the cells' mean ρ, and the extrapolation is our own. The atoms are at rest, so it leaves out phonons, as well as grain boundaries, surfaces, spin–orbit coupling and localisation beyond the cell.", "structures found by": "Three supercells of different shapes each had 104 Ta and 104 C sites. In each, 12 random C atoms were replaced by H. Each cell was shaken and relaxed on the learned potential PET-MAD, and PBEsol then relaxed its atoms and its cell. The disorder is frozen in, and wasn't annealed. We didn't calculate whether the crystal would hold so much, or would hold it in this form, so a real film may instead have other defects, clusters or a second phase.", "our tests": "We compared about 680 of our results with about 3 defects for each 100 sites, in PBEsol, with the dilute limit by another method and program, which they needn't match exactly. In hosts with ample carriers, about 530 defects with no spin gave a median of 0.99 times that limit, with four fifths between 0.78 and 1.22 times, and all between 0.3 and 2.5. Another 70 weak scatterers, whose limit is under 5 µΩ·cm, gave 0.8 to 2.3 times, and 34 that were run with spin 0.2 to 1.9. In semimetals and other hosts with few carriers, 46 gave 0.1 to 3.3 times. That leaves out the cases that we call unresolved and ten whose guests lay in another place, and no larger amount was compared. The functionals share these errors, so their spread is no bound on them.", "lab check": "This method narrowly passed its lab check on crystals. r²SCAN (or PBEsol, for three with moments) was off by a factor of 1.32 on average, where our limit for passing is 1.35, against the measured residual resistivities of 21 crystals with 2 to 26% of vacancies or solutes. It gave 0.6 to 1.3 times the measured value, but 3.5 times for one nitride whose perfect crystal is unstable. It put in the right order all ten pairs that differ only in amount, and whose measured values differ by over 20%. None had interstitials or exchanged atoms, and none was of NiAl, TiN, Ru, Mo, Rh or Ir.", "results": {"r²SCAN": {"the residual resistivity, in µΩ·cm": 68.2, "the same from each cell alone, µΩ·cm": [69.8, 80.6, 54.3], "the same from η of 0.2 to 0.6 eV, µΩ·cm": 72.1, "the same for the perfect crystal, which should give zero, µΩ·cm": 0.1, "states at the Fermi level, per eV and atom": 0.28, "the perfect crystal's states there": 0.31}, "PBEsol": {"the residual resistivity, in µΩ·cm": 67.8, "the same from each cell alone, µΩ·cm": [69.3, 80.3, 53.8], "the same from η of 0.2 to 0.6 eV, µΩ·cm": 71.6, "the same for the perfect crystal, which should give zero, µΩ·cm": 0.1, "states at the Fermi level, per eV and atom": 0.29, "the perfect crystal's states there": 0.32}, "LDA": {"the residual resistivity, in µΩ·cm": 67.6, "the same from each cell alone, µΩ·cm": [68.9, 79.7, 54.2], "the same from η of 0.2 to 0.6 eV, µΩ·cm": 71.4, "the same for the perfect crystal, which should give zero, µΩ·cm": 0.1, "states at the Fermi level, per eV and atom": 0.29, "the perfect crystal's states there": 0.32}}, "the methods' range, as % of their mean": 1, "the resistivity over the number of defects for each 100 of all the sites, µΩ·cm": {"r²SCAN": 12, "PBEsol": 12, "LDA": 12}, "each element's rough share of the states at the Fermi level within the atoms' spheres, in r²SCAN, %": {"Ta": 86, "C": 14, "H": 0}, "the relaxed cells, in PBEsol": {"density, g/cm³": 14.7, "the perfect crystal's density, g/cm³": 14.6, "swelling over the perfect crystal with as many sites, % by volume (unsure by 0.5 points or more)": -0.9, "the largest principal strain of any cell against the perfect crystal, at equal volumes, % (unsure by up to 2 points)": 0.1, "rms move of the atoms from their sites, Å": 0.04, "shortest and typical distance from an atom of the first element to the nearest of the second, Å": {"H–H": [2.84, 3.15], "H–C": [2.98, 3.03], "H–Ta": [2.02, 2.08], "C–C": [3.09, 3.11], "C–Ta": [2.13, 2.18], "Ta–Ta": [3.03, 3.08]}}, "the first cell": {"vectors, Å": [[6.648, -8.866, 6.644], [-11.066, -6.644, -0.006], [4.425, -6.652, -11.07]], "atoms, Å": [["H", 6.59, -15.5, -2.14], ["H", -6.61, -11.05, -6.79], ["H", 2.07, -6.62, -2.2], ["H", 0.0, -10.88, 0.0], ["H", 4.44, -10.94, 4.42], ["H", -2.12, -6.53, -2.21], ["H", -0.09, -6.73, -0.02], ["H", -0.03, -8.85, 2.16], ["H", 4.46, -6.68, 4.43], ["H", 0.03, -19.96, -4.32], ["H", -4.24, -6.67, -0.02], ["H", -2.22, -15.7, -6.64], ["C", -2.2, -17.74, -4.43], ["C", -2.22, -8.87, -8.86], ["C", 8.85, -13.31, -2.23], ["C", 0.02, -17.73, -2.22], ["C", 2.22, -11.08, -6.65], ["C", 4.45, -8.86, -6.64], ["C", -4.42, -13.3, -6.65], ["C", 0.01, -15.53, -4.44], ["C", 2.23, -13.3, -4.45], ["C", 4.44, -11.08, -4.42], ["C", -4.42, -15.51, -4.44], ["C", 2.24, -15.51, -2.21], ["C", 4.43, -13.3, -2.22], ["C", 6.64, -11.09, -2.21], ["C", -2.22, -15.51, -2.23], ["C", -4.43, -8.87, -6.64], ["C", 4.44, -15.52, 0.02], ["C", 6.65, -13.3, 0.0], ["C", -2.21, -17.73, -0.02], ["C", -2.23, -11.1, -6.65], ["C", 0.0, -8.88, -6.63], ["C", 2.22, -6.65, -6.63], ["C", -2.22, -13.3, -4.43], ["C", 0.0, -11.09, -4.42], ["C", 2.22, -8.86, -4.43], ["C", 4.43, -6.64, -4.42], ["C", -4.44, -11.08, -4.44], ["C", 0.0, -13.31, -2.23], ["C", 2.21, -11.07, -2.21], ["C", 4.42, -8.87, -2.2], ["C", -4.43, -13.29, -2.21], ["C", 0.01, -15.51, 0.0], ["C", 2.22, -13.3, 0.01], ["C", 4.41, -11.08, 0.03], ["C", -4.44, -15.51, 0.0], ["C", -4.43, -6.64, -4.41], ["C", 4.43, -13.3, 2.22], ["C", 6.63, -11.08, 2.23], ["C", -2.22, -15.52, 2.21], ["C", -2.21, -8.87, -4.42], ["C", 0.01, -6.65, -4.4], ["C", 2.21, -4.44, -4.43], ["C", -6.64, -8.86, -4.42], ["C", -2.21, -11.06, -2.21], ["C", 0.0, -8.86, -2.21], ["C", -6.64, -11.07, -2.22], ["C", -2.22, -13.29, 0.0], ["C", 2.2, -8.87, 0.01], ["C", 4.41, -6.64, 0.02], ["C", -4.39, -11.05, 0.0], ["C", 0.01, -13.29, 2.21], ["C", 2.21, -11.07, 2.22], ["C", 4.41, -8.87, 2.22], ["C", -4.43, -13.29, 2.22], ["C", -6.63, -6.65, -2.21], ["C", 2.22, -13.3, 4.42], ["C", -4.41, -15.51, 4.43], ["C", -4.42, -8.86, -2.21], ["C", -0.01, -4.43, -2.22], ["C", -8.88, -8.88, -2.22], ["C", -2.2, -8.87, -0.01], ["C", 2.21, -4.44, 0.0], ["C", -6.63, -8.87, 0.0], ["C", -2.21, -11.07, 2.21], ["C", 2.21, -6.66, 2.2], ["C", -6.63, -11.07, 2.2], ["C", -2.22, -13.3, 4.42], ["C", 0.02, -11.08, 4.4], ["C", 2.22, -8.87, 4.42], ["C", 0.01, -17.73, -6.64], ["C", -6.65, -4.43, -0.01], ["C", 6.65, -17.74, -4.44], ["C", 8.86, -15.52, -4.41], ["C", -2.21, -4.43, -0.01], ["C", -0.01, -2.22, -0.01], ["C", -8.85, -6.66, 0.0], ["C", -4.41, -8.86, 2.2], ["C", -2.21, -6.64, 2.18], ["C", 0.01, -4.45, 2.2], ["C", -4.41, -15.52, -8.85], ["C", 2.22, -15.52, -6.66], ["C", 4.45, -13.29, -6.68], ["C", 6.66, -11.08, -6.66], ["C", 2.22, -17.73, -4.43], ["C", 4.44, -15.52, -4.43], ["C", 6.66, -13.31, -4.44], ["C", -2.23, -13.31, -8.85], ["C", 0.0, -11.08, -8.86], ["C", 2.21, -8.86, -8.86], ["C", 4.43, -6.66, -8.85], ["C", -4.43, -11.09, -8.86], ["C", 0.01, -13.3, -6.65], ["Ta", 6.62, -13.31, -6.66], ["Ta", 2.24, -19.94, -4.42], ["Ta", 4.44, -17.73, -4.42], ["Ta", 6.68, -15.52, -4.5], ["Ta", 8.8, -13.31, -4.39], ["Ta", 0.0, -13.29, -8.82], ["Ta", 2.21, -11.1, -8.89], ["Ta", 4.43, -8.88, -8.87], ["Ta", -2.2, -17.76, -6.64], ["Ta", 0.07, -15.53, -6.66], ["Ta", 2.22, -13.3, -6.68], ["Ta", 4.45, -11.08, -6.64], ["Ta", -0.02, -17.69, -4.45], ["Ta", 2.22, -15.53, -4.42], ["Ta", 4.45, -13.3, -4.42], ["Ta", 6.68, -11.09, -4.46], ["Ta", 0.01, -19.94, -2.22], ["Ta", 2.22, -17.76, -2.21], ["Ta", 4.42, -15.51, -2.22], ["Ta", 6.65, -13.26, -2.22], ["Ta", -4.43, -13.28, -8.84], ["Ta", -2.22, -11.1, -8.88], ["Ta", -0.01, -8.92, -8.86], ["Ta", 2.29, -6.63, -8.86], ["Ta", -4.43, -15.51, -6.64], ["Ta", -2.21, -13.26, -6.66], ["Ta", 0.01, -11.09, -6.65], ["Ta", 2.19, -8.85, -6.65], ["Ta", 4.43, -6.7, -6.62], ["Ta", -2.21, -15.52, -4.38], ["Ta", 0.0, -13.32, -4.43], ["Ta", 2.22, -11.07, -4.42], ["Ta", 4.43, -8.84, -4.4], ["Ta", -2.17, -17.77, -2.23], ["Ta", 0.01, -15.52, -2.23], ["Ta", 2.21, -13.28, -2.21], ["Ta", 4.41, -11.09, -2.22], ["Ta", 0.0, -17.69, 0.0], ["Ta", 2.23, -15.51, 0.02], ["Ta", 4.43, -13.32, 0.0], ["Ta", 6.67, -11.08, 0.03], ["Ta", -4.41, -11.09, -6.65], ["Ta", -2.22, -8.86, -6.65], ["Ta", 0.01, -6.65, -6.58], ["Ta", 2.15, -4.44, -6.64], ["Ta", -4.44, -13.29, -4.45], ["Ta", -2.23, -11.08, -4.41], ["Ta", 0.0, -8.85, -4.4], ["Ta", 2.24, -6.65, -4.47], ["Ta", -4.44, -15.53, -2.23], ["Ta", -2.2, -13.27, -2.21], ["Ta", 0.01, -11.09, -2.24], ["Ta", 2.2, -8.92, -2.2], ["Ta", 4.46, -6.66, -2.23], ["Ta", -2.22, -15.51, -0.01], ["Ta", 0.0, -13.33, -0.02], ["Ta", 2.22, -11.07, 0.01], ["Ta", 4.39, -8.85, 0.0], ["Ta", -2.21, -17.75, 2.19], ["Ta", 0.01, -15.51, 2.22], ["Ta", 2.23, -13.27, 2.23], ["Ta", 4.42, -11.08, 2.19], ["Ta", -6.65, -11.08, -4.37], ["Ta", -4.43, -8.87, -4.42], ["Ta", -2.23, -6.65, -4.46], ["Ta", 0.0, -4.44, -4.39], ["Ta", -4.43, -11.05, -2.24], ["Ta", -2.2, -8.91, -2.19], ["Ta", -0.01, -6.64, -2.25], ["Ta", 2.2, -4.44, -2.21], ["Ta", -4.42, -13.3, 0.02], ["Ta", -2.2, -11.07, 0.01], ["Ta", 0.0, -8.82, -0.06], ["Ta", 2.22, -6.65, 0.03], ["Ta", -4.45, -15.51, 2.24], ["Ta", -2.2, -13.28, 2.2], ["Ta", 0.01, -11.12, 2.23], ["Ta", 2.26, -8.87, 2.21], ["Ta", 4.41, -6.64, 2.2], ["Ta", -2.22, -15.49, 4.42], ["Ta", 0.02, -13.31, 4.43], ["Ta", 2.17, -11.08, 4.42], ["Ta", 4.44, -8.83, 4.45], ["Ta", -6.63, -8.86, -2.21], ["Ta", -4.46, -6.65, -2.25], ["Ta", -2.22, -4.5, -2.2], ["Ta", 0.02, -2.21, -2.22], ["Ta", -6.66, -11.08, -0.01], ["Ta", -4.4, -8.86, -0.01], ["Ta", -2.18, -6.65, 0.04], ["Ta", -0.01, -4.41, -0.04], ["Ta", -4.42, -11.07, 2.25], ["Ta", -2.24, -8.86, 2.17], ["Ta", 0.01, -6.61, 2.21], ["Ta", 2.24, -4.46, 2.21], ["Ta", -4.4, -13.3, 4.38], ["Ta", -2.22, -11.1, 4.42], ["Ta", 0.01, -8.86, 4.48], ["Ta", -8.85, -8.89, 0.02], ["Ta", -6.7, -6.65, 0.02], ["Ta", -4.41, -4.38, -0.03], ["Ta", -2.23, -2.21, 0.06], ["Ta", -0.01, -0.03, -0.02], ["Ta", -6.62, -8.86, 2.15]]}, "run_times": ["relaxations with the learned potential PET-MAD, and not DFT, 4 runs (208 atoms): 27 to 68 s each on 4 vCPUs (AMD EPYC, Intel Xeon).", "PBEsol relaxation, in VASP, 4 runs (208 atoms): 468 to 2,237 s each on 32 vCPUs (AMD EPYC, Intel Xeon).", "r²SCAN single point with optical matrix elements, in VASP, 6 runs (208 atoms): 855 to 2,258 s each on 32 vCPUs (AMD EPYC, Intel Xeon).", "PBEsol single point with optical matrix elements, in VASP, 6 runs (208 atoms): 798 to 1,323 s each on 32 vCPUs (AMD EPYC).", "LDA single point with optical matrix elements, in VASP, 6 runs (208 atoms): 655 to 1,216 s each on 32 vCPUs (AMD EPYC, Intel Xeon)."]}